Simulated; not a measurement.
{"formula": "AgAuSn6", "space_group": "R-3", "property": "relaxed structure and formation energy", "method": {"name": "r²SCAN", "program": "dft", "known_error": "On alloys and other crystals with few anions or none in our tests, it missed measured formation enthalpies by 0.05 eV per atom and volumes by 1.5% on average. Its competing phases and elements may have used any of our builds. Put on one zero, their energies agreed within 0.13 meV per atom in nine of ten, but about one magnetic run in fifty ended in another state."}, "notes": ["DFT took every step of the relaxation. No distortion of lower symmetry was looked for, except any that an order of spins or orbitals brings, so the crystal may be unstable against one.", "The values with spin–orbit coupling rest on a further run, with no atom moved. All the others leave it out.", "The hull is built from a list of measured and predicted phases of these elements, in the same method. Most of those were relaxed by a learned potential and then loosely by DFT, which in a few left the potential's cell as it was.", "In our tests the cohesive energies of 22 transition metals missed by 0.4 eV per atom on average, and a compound carries its elements' errors in proportion.", "The states at the Fermi level are averaged over about 0.1 eV.", "The formation energy is relative to fcc Ag, fcc Au and grey Sn.", "Our list of phases has no other structure of this formula, so none was compared.", "r²SCAN puts grey tin, the reference for Sn, about 0.1 eV per atom too far below white tin, the metal (against the real difference in Mehl et al., arXiv:2010.07168). So a metal's formation energy can be about 0.1 eV too high for each Sn atom, as our fit to measured intermetallics also finds, with a wide scatter. That changes its energy above the hull only where elemental Sn is a competing phase."], "values": {"formation_energy_eV_per_atom": 0.097, "energy_above_hull_meV_per_atom": 133, "cohesive_energy_eV_per_atom": 3.13, "band_gap_eV": 0.0, "states_at_fermi_level_per_eV_per_atom": 0.44, "unenhanced_sommerfeld_coefficient_mJ_per_K2_per_mol_of_atoms": 1.03, "density_g_per_cm3": 8.29, "volume_Å3_per_atom": 25.47, "magnetic_order": "none", "formation_energy_with_spin_orbit_eV_per_atom": 0.097, "band_gap_with_spin_orbit_eV": 0.0, "states_at_fermi_level_with_spin_orbit_per_eV_per_atom": 0.43, "dimensions_of_bonding": 3, "is_polar": false, "nearest_neighbours_Å": {"Au–Sn": 2.8, "Ag–Sn": 2.84}, "neighbours": {"Ag": "6 Sn at 2.84 Å [octahedron, angles 78 to 102°]", "Au": "6 Sn at 2.80 Å [octahedron, angles 79 to 101°]", "Sn": "1 Au at 2.80 Å, 1 Ag at 2.84 Å (Au–Sn–Ag 112°) and 8 Sn at 3.19 to 3.58 Å"}, "lowest_mixture_of_other_formulas": [{"formula": "Sn", "share_of_atoms": 0.562}, {"formula": "Au2Sn3", "space_group": "Pnma", "share_of_atoms": 0.312, "formation_energy_eV_per_atom": -0.115, "structure_is_from": "our own calculations"}, {"formula": "Ag", "share_of_atoms": 0.125}], "energy_above_that_mixture_meV_per_atom": 133}, "structure": {"cell": {"a": 6.838, "c": 15.097}, "sites": [["Ag", "3a", 0, 0, 0], ["Au", "3b", 0, 0, 0.5], ["Sn", "18f", 0.0037, 0.2721, 0.2499]], "relaxed_in": "r²SCAN", "before_relaxation": {"source": "a calculated one from the Alexandria database", "space_group": "P-1", "cell": {"a": 6.168, "b": 6.371, "c": 6.378, "alpha": 67.38, "beta": 68.24, "gamma": 68.24}, "sites": [["Ag", "1a", 0, 0, 0], ["Au", "1h", 0.5, 0.5, 0.5], ["Sn", "2i", 0.011, 0.4821, 0.7475], ["Sn", "2i", 0.2521, 0.9682, 0.5291], ["Sn", "2i", 0.4922, 0.7478, 0.0217]]}}, "notes_on_the_results": {"notes": ["The crystal's relaxation began in space group P-1 with 8 atoms in the primitive cell, and ended within 0.03 Å of the higher symmetry of space group R-3.", "No moments survive from a start with parallel spins."]}, "run_times": {"relaxation_and_ground_state": ["The learned potential PET-MAD, first guess at the structure, which DFT may not use (8 atoms): 10 s on 4 vCPUs (AMD EPYC).", "r²SCAN single point, 3 runs (8 atoms): from 8 s (175 k-points, light settings) to 17 s (48 k-points, spin-polarised) on 4 vCPUs (AMD EPYC), summing to 41 s.", "r²SCAN single point, 3 runs (8 atoms, light settings): from 7 s (210 k-points) to 10 s (210 k-points, spin-polarised) on 16 vCPUs (AMD EPYC), summing to 26 s.", "r²SCAN relaxation, 9 runs (8 atoms): from 6 s (80 k-points, 2 steps) to 79 s (504 k-points, 11 steps) on 16 vCPUs, summing to 4.6 min.", "r²SCAN single point with band energies (8 atoms, 6×6×6 k-mesh, bands at 584 k-points): 53 s on 16 vCPUs (Intel Xeon).", "r²SCAN single point with density of states (8 atoms, 108 k-points, 864-point k-mesh for the density of states): 13 s on 16 vCPUs (AMD EPYC).", "r²SCAN+SOC single point with density of states (8 atoms, 108 k-points, 864-point k-mesh for the density of states): 41 s on 16 vCPUs (AMD EPYC).", "Together these used 1.9 vCPU-hours."]}}